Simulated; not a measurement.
{"formula": "PdCu2", "space_group": "C2/m", "property": "Bader charges", "method": {"name": "r²SCAN, with Bader's analysis of the density", "program": "our DFT code", "known_error": "In our tests on over 100 crystals, our DFT code's and VASP's mean charges of an element differed by 0.01 e in the median, and by about 0.3 e at most, in perchlorates, where our DFT code's match a calculation with all the electrons."}, "notes": ["Sites are numbered by element in the order of the structure's list, and are given only where an element's atoms differ by 0.05 e or more.", "A Bader charge is not an oxidation state: in a salt it's usually smaller, and in an alloy it also counts how the atoms share the space.", "Our own script averages the atoms' charges, and gives any maximum of the density on a bond between two like atoms of a non-metal or metalloid to those atoms.", "Electrons between the atoms, as in an electride, count as an atom's unless the density has a maximum there."], "structure": {"cell": {"a": 8.019, "b": 3.786, "c": 5.195, "beta": 104.9}, "sites": [["Pd", "4i", 0.3396, 0, 0.1765], ["Cu", "2a", 0, 0, 0], ["Cu", "2c", 0, 0, 0.5], ["Cu", "4i", 0.3302, 0, 0.6637]], "relaxed_in": "r²SCAN", "starting_structure": "a calculated one from the Alexandria database"}, "values": {"mean_charges_e": {"Pd": -0.34, "Cu": 0.17}, "charges_of_unlike_sites_e": {"Cu1": 0.2, "Cu2": 0.14, "Cu3": 0.17}, "mean_basin_volumes_Å3": {"Pd": 15.6, "Cu": 11.3}}, "ground_state": {"method": "r²SCAN", "program": "our DFT code", "energy_above_hull_meV_per_atom": 6, "magnetic_order": "none"}, "run_times": {"this_property": ["Our DFT code, r²SCAN single point with Bader charges (6 atoms, 1,296 k-points): 52 s on 4 vCPUs (AMD EPYC)."]}}